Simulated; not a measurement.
{"material": "amorphous Ge₃₅As₃₀Se₃₅", "family": "selector and phase-change alloys", "design": {"base": "Ge", "second": "Se", "second_percent": 35, "third": "As", "third_percent": 30, "fourth": null, "fourth_percent": 0}, "nominal_atomic_percent": {"As": 30.0, "Ge": 35.0, "Se": 35.0}, "method": "One cell of this glass, which learned potentials quenched from the melt and DFT then relaxed. One cell's values scatter about the glass's. The melts were cooled under a load, which was chosen to bring six trial glasses near their measured densities. So fast a quench leaves more disorder than a real glass has, and the composition may really crystallise or unmix. VASP then calculated the cells in r²SCAN+rVV10 at one k-point, without spin. A cell counts as relaxed if no force is over 0.15 eV/Å. A learned potential proposes how the ions follow a strain or a field, and directions in which it slides are pinned. That can leave one cell's modulus a fifth too high. The moduli are Voigt's averages, an upper bound. Neighbours are counted within 0.4 Å of the sum of their covalent radii but not across four-membered rings, and their means are over the atoms. The mean bond length averages each kind of bond's median. The formation energy is from the elements' crystals and molecules, whose runs had their own cutoff and k-meshes, with no correction. The electrons' responses are plain r²SCAN's. The spectrum is of independent electrons on a finer mesh, with the empty bands raised by HSE06's shift. Tauc's line is fitted where α is 100,000 to 400,000 per cm. The index is at 1550 nm, from that spectrum alone. The index leaves out the defects' absorption, below the Tauc gap or under 0.25 eV in r²SCAN. A nearly gapless cell's index can be a fifth from the others'.", "check_against_measurements": {"summary": "Against measurements on chalcogenide films and glasses, this method's mean error, and its root-mean-square error in a change, were: density 3% low and 4% (32 cases, and 1 with no value); Young's modulus 14% low and 20% (32 cases); index 7% high and 11% (18 cases); dielectric constant κ 4% high and 24% (8 cases, and 2 with no value); Tauc gap 22% low and 29% (27 cases). Over amorphous materials of all sorts, they were 1% high and 2% for 50 bond lengths, and 1% high and 13% for 53 coordination numbers. Between like materials the Tauc gap did no better than predicting no change. There were too few cases to judge dielectric constant κ. No formation energy or thermal conductivity was compared.", "properties": {"density": {"bar": "met", "least_change_taken_as_resolved": "10%"}, "Young's modulus": {"bar": "missed, with an error in a change of 20%, against a bar of 13% and 44% for predicting no change", "least_change_taken_as_resolved": "22%"}, "refractive index": {"bar": "missed, with an error in a change of 11%, against a bar of 3.5% and 22% for predicting no change", "least_change_taken_as_resolved": "13%"}, "mean bond length": {"bar": "missed, with an error in a change of 2.7% among films, against a bar of 2% and 22% for predicting no change", "least_change_taken_as_resolved": "4%"}, "mean coordination number": {"bar": "missed, with an error in a change of 13% (15% among films), against a bar of 10% and 69% for predicting no change", "least_change_taken_as_resolved": "17%"}}, "failed": {"Tauc gap, between like materials": "an error in a change of 29%, against a bar of 9% and 24% for predicting no change"}}, "atoms_in_the_cell": {"As": 30, "Ge": 35, "Se": 35}, "density_g_per_cm3": 4.684, "youngs_modulus_gpa": 33.295, "mean_coordination": 2.98, "mean_bond_length_angstrom": 2.446, "formation_energy_ev_per_atom": -0.056, "bulk_modulus_gpa": 22.893, "shear_modulus_gpa": 13.238, "failures": [], "structure_from_the_learned_potential": {"cubic_cell_side_angstrom": 13.876, "positions_angstrom": {"As": [[13.575, 11.82, 10.237], [3.95, 4.229, 8.376], [12.219, 10.315, 11.649], [3.008, 13.687, 6.588], [11.125, 13.663, 12.472], [1.299, 0.282, 8.342], [2.998, 13.251, 13.506], [6.984, 9.48, 4.416], [11.621, 3.978, 3.285], [7.928, 4.23, 9.327], [6.26, 4.74, 7.601], [3.238, 1.939, 2.009], [8.383, 13.29, 1.346], [1.739, 10.484, 10.604], [1.227, 2.702, 7.816], [5.886, 10.903, 6.148], [0.855, 12.018, 0.389], [6.63, 2.788, 10.821], [2.124, 10.809, 3.301], [4.136, 7.418, 7.532], [6.566, 5.098, 4.098], [5.267, 9.116, 2.73], [2.898, 0.585, 10.195], [1.239, 1.242, 3.249], [5.698, 12.035, 11.261], [6.549, 7.161, 7.75], [7.916, 0.733, 11.209], [5.059, 12.656, 0.789], [3.127, 8.618, 3.943], [0.093, 8.062, 1.761]], "Ge": [[10.935, 3.275, 5.566], [10.712, 1.88, 2.35], [11.752, 7.063, 2.343], [1.552, 9.976, 13.005], [3.952, 9.347, 6.121], [6.046, 3.922, 12.959], [9.774, 0.962, 9.501], [10.319, 11.748, 11.111], [10.673, 12.664, 0.764], [13.624, 13.23, 12.288], [8.292, 1.271, 13.587], [7.135, 7.214, 5.379], [8.402, 10.081, 11.304], [0.127, 3.42, 2.874], [2.037, 2.653, 13.826], [9.574, 9.408, 6.799], [2.09, 1.852, 5.518], [3.412, 4.056, 3.294], [8.315, 2.215, 7.957], [12.646, 2.658, 7.973], [1.189, 1.527, 11.767], [13.024, 10.345, 1.808], [11.574, 8.572, 10.055], [3.798, 5.423, 10.537], [4.799, 2.077, 9.287], [0.104, 8.485, 7.307], [0.546, 6.211, 8.597], [12.64, 10.368, 4.277], [9.637, 8.386, 3.329], [9.198, 5.042, 0.698], [4.038, 8.58, 9.839], [4.45, 11.425, 2.799], [5.414, 10.682, 13.27], [1.697, 11.905, 5.487], [3.297, 12.268, 11.251]], "Se": [[13.527, 8.223, 5.002], [5.444, 12.667, 4.579], [12.454, 6.397, 10.095], [11.905, 9.692, 7.914], [6.597, 10.428, 9.763], [4.92, 5.714, 2.467], [7.517, 9.587, 13.491], [3.687, 9.03, 13.557], [8.572, 2.985, 5.692], [10.07, 12.559, 8.872], [10.711, 10.306, 1.024], [10.195, 2.79, 0.079], [10.919, 6.536, 0.111], [7.474, 5.792, 13.137], [11.807, 1.199, 6.27], [11.664, 4.739, 7.268], [1.986, 10.277, 7.295], [11.771, 2.082, 10.145], [2.04, 7.017, 10.511], [8.776, 5.093, 3.034], [9.265, 8.061, 10.364], [6.356, 2.314, 0.723], [9.597, 7.156, 5.609], [3.687, 4.474, 12.894], [12.231, 0.063, 2.078], [0.081, 3.882, 0.518], [13.252, 12.243, 5.6], [4.24, 2.967, 5.236], [8.709, 0.884, 3.191], [0.677, 3.513, 10.67], [6.259, 0.902, 7.799], [0.228, 7.991, 13.252], [10.262, 10.534, 4.63], [5.595, 6.89, 10.887], [1.39, 5.145, 3.91]]}}, "structure_relaxed_by_dft": {"cubic_cell_side_angstrom": 13.887, "positions_angstrom": {"As": [[13.611, 11.893, 10.282], [4.106, 4.086, 8.386], [12.24, 10.376, 11.699], [2.972, 13.588, 6.763], [11.082, 13.612, 12.621], [1.239, 0.378, 8.474], [2.95, 13.413, 13.59], [6.876, 9.337, 4.324], [11.697, 4.481, 3.071], [7.975, 4.084, 9.263], [6.321, 4.639, 7.527], [3.125, 2.023, 2.076], [8.192, 13.064, 1.073], [1.763, 10.591, 10.726], [1.352, 2.759, 7.741], [5.824, 10.617, 6.149], [0.835, 12.184, 0.444], [6.544, 2.506, 10.467], [1.988, 10.826, 3.407], [4.072, 7.089, 7.293], [6.799, 5.062, 3.894], [5.082, 8.995, 2.669], [2.764, 0.825, 10.378], [1.036, 1.431, 3.267], [5.654, 12.362, 11.36], [6.474, 7.086, 7.697], [8.119, 0.719, 11.087], [4.943, 12.777, 0.99], [2.927, 8.56, 3.86], [0.123, 7.986, 1.912]], "Ge": [[11.171, 3.805, 5.377], [10.409, 1.515, 3.049], [11.74, 6.964, 2.407], [1.524, 10.108, 13.118], [3.819, 9.153, 6.074], [6.157, 3.69, 12.653], [9.956, 0.974, 9.325], [10.328, 11.795, 11.136], [10.553, 12.464, 0.845], [13.565, 13.341, 12.344], [8.404, 1.213, 13.534], [7.197, 7.112, 5.354], [8.36, 10.236, 11.379], [0.142, 3.778, 2.969], [2.044, 2.858, 0.001], [9.572, 9.345, 6.849], [2.141, 1.733, 5.551], [3.431, 4.029, 3.517], [8.588, 2.255, 7.709], [12.783, 2.789, 7.842], [1.012, 1.681, 11.913], [13.056, 10.31, 1.869], [11.549, 8.598, 10.176], [3.938, 5.36, 10.537], [4.887, 1.592, 8.72], [0.043, 8.314, 7.397], [0.476, 6.075, 8.872], [12.567, 10.384, 4.343], [9.707, 8.445, 3.247], [9.282, 4.83, 0.53], [4.0, 8.422, 9.568], [4.33, 11.338, 2.856], [5.367, 10.915, 13.333], [1.608, 11.844, 5.653], [3.217, 12.499, 11.301]], "Se": [[13.481, 8.218, 5.069], [5.395, 12.462, 4.669], [12.435, 6.43, 10.391], [11.918, 9.625, 8.005], [6.593, 10.751, 9.848], [4.82, 5.753, 2.679], [7.41, 9.688, 13.526], [3.709, 9.187, 13.531], [8.85, 3.232, 5.502], [10.208, 12.532, 8.85], [10.71, 10.092, 0.984], [10.255, 2.584, 0.457], [11.017, 6.391, 0.107], [7.853, 5.355, 12.581], [12.1, 1.635, 5.835], [11.745, 4.928, 7.398], [1.952, 10.122, 7.391], [11.988, 1.999, 9.987], [2.135, 6.985, 10.588], [8.35, 6.082, 2.369], [9.218, 8.188, 10.473], [6.396, 2.23, 0.549], [9.659, 7.14, 5.58], [3.885, 4.538, 12.939], [11.933, 13.616, 2.357], [0.368, 4.405, 0.654], [13.179, 12.199, 5.784], [4.356, 2.68, 5.24], [8.228, 0.392, 3.091], [0.577, 3.756, 10.891], [6.792, 0.807, 7.286], [0.275, 8.066, 13.373], [10.2, 10.619, 4.763], [5.653, 6.983, 10.793], [1.506, 5.126, 4.398]]}}, "run_times": ["melt and quench on a learned NEP in LAMMPS, and an anneal on PET-MAD-S 1.6, 6 runs (100 atoms): 912 to 1,420 s each on 4 vCPUs (AMD EPYC).", "r²SCAN+rVV10 relaxation in VASP, 6 runs (100 atoms): 367 to 1,261 s each on 16 vCPUs (AMD EPYC, Intel Xeon).", "r²SCAN response to a field in VASP, with no result: 5,042 s on 16 vCPUs (AMD EPYC).", "r²SCAN+rVV10 elastic constants in VASP, 6 runs (100 atoms): 660 to 935 s each on 16 vCPUs (AMD EPYC, Intel Xeon).", "HSE06 levels in VASP, 4 runs (100 atoms): 119 to 223 s each on 16 vCPUs (AMD EPYC, Intel Xeon).", "r²SCAN optical spectrum in VASP, 4 runs (100 atoms): 542 to 663 s each on 16 vCPUs (AMD EPYC, Intel Xeon).", "r²SCAN response to a field in VASP, 3 runs (100 atoms): 1,212 to 2,879 s each on 16 vCPUs (AMD EPYC, Intel Xeon).", "r²SCAN+rVV10 force constants in VASP, 3 runs (100 atoms): 396 to 554 s each on 16 vCPUs (AMD EPYC, Intel Xeon)."]}